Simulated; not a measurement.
{"formula": "Rb4PbPa3O12", "space_group": "Im-3m", "property": "magnetic ground state among collinear orders", "method": {"name": "r²SCAN", "program": "dft", "known_error": "On oxides and halides that come out as metals without a U in our tests, it told rightly whether a magnet has a net moment or is an antiferromagnet in 25 of 44, and gave moments to 32 of 38 that have no magnetic order. Its competing phases and elements may have used any of our builds. Put on one zero, their energies agreed within 0.13 meV per atom in nine of ten, but about one magnetic run in fifty ended in another state."}, "notes": ["The moments are spins alone, and a site's is that within a sphere whose radius is about 0.4 of its atom's shortest bond.", "A label such as O1 counts that element's sites, in the structure's order.", "The values with spin–orbit coupling rest on a further run, with no atom moved and the spins started along c. All the others leave it out.", "Few compounds of Pa have been made, so a missing competing phase is likelier than usual.", "Without a U, r²SCAN can turn an insulating oxide or halide with moments into a metal.", "r²SCAN can give a metal moments that are too large, or that the real one lacks, and can choose the wrong order."], "caution": "Some of these results are doubtful; see the notes after them.", "values": {"magnetic_order": "ferromagnetic", "kind_of_order_is_decided_in_this_method": false, "net_moment_μB_per_formula_unit": 0.99, "magnetisation_T": 0.035, "site_moments_μB": {"O1": 0.07, "O2": 0.08}, "spin_polarisation_at_fermi_level_percent": -77, "whole_band_gap_of_the_insulating_spin_eV": 2.4, "with_spin_orbit": {"net_spin_moment_μB_per_formula_unit": 0.0}, "without_it_on_the_same_k_points": {"net_spin_moment_μB_per_formula_unit": 0.94}, "list_of_orders": [{"order": "parallel spins", "energy_meV_per_magnetic_atom": 0}, {"order": "no moments", "energy_meV_per_magnetic_atom": 1.5}]}, "structure": {"cell": {"a": 8.708}, "sites": [["Rb", "8c", 0.25, 0.25, 0.25], ["Pb", "2a", 0, 0, 0], ["Pa", "6b", 0, 0.5, 0.5], ["O", "12d", 0.25, 0, 0.5], ["O", "12e", 0.2549, 0, 0]], "relaxed_in": "r²SCAN", "starting_structure": "a calculated one from the Alexandria database"}, "ground_state": {"method": "r²SCAN", "program": "dft", "energy_above_hull_meV_per_atom": 52}, "notes_on_the_results": {"notes": ["By their coarse meshes of k-points, the list's energies can be several meV off.", "The polarisation is averaged over about 0.1 eV, and is negative since it favours the minority spin.", "The magnetic order is undecided, since the lowest states are too close to rank with confidence. One of them has no moments, and the values are for another.", "This is the lowest state found from eight collinear starts. The list's distances and energies, per O, are from rougher runs with fewer k-points, on the structure relaxed from parallel spins. With the full k-points, and relaxed only where that promised a gain, the best other state lies 1.2 meV per O higher.", "The ground state's Fermi level lies about 0.2 eV below a gap of about 2.2 eV, with 1 hole between them for every 20 atoms. A functional without exact exchange, or a high symmetry, can spread out a carrier that the real crystal traps. It is a half-metal, with its gap in the majority spin. The polarisation's average reaches an edge of that gap, so the polarisation isn't a half-metal's 100% in the other spin, and the crystal may only be near one.", "Its states at the Fermi level have no value with spin–orbit coupling, since the ground state and the further runs with it and without it don't all have the same net moment, which may or may not be the coupling's doing.", "The moments vanish in a run with spin–orbit coupling, so the magnetic order that is given may exist only without it."]}}